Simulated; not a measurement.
{"title": "On MgCl₂(10-14), one Mg atom takes 2 acnac in exchange for the surface's halide", "sort": "ligand exchange", "process": "A model of a step in thermal atomic layer etching. Materials and reagents are varied systematically, so this pair needn't be a known or workable etch.", "surface": "MgCl₂(10-14). The reacting atom is one of the top Mg atoms, chosen for its low coordination. It starts with 5 Cl as neighbours, of which no Cl is terminal.", "notation": "Each energy is that of its equation's right side less the left, so it's negative where energy is released. What isn't in square brackets is a gas. acnac is 4-iminopent-2-en-2-olate.", "series": [{"series": "On chlorides, heavier halides and chlorinated surfaces, a metal atom takes 2 acnac in exchange for the surface's halide", "what_changes": "the surface", "here": "MgCl₂(10-14)"}, {"series": "On the (10-14) face of a dichloride of the CdCl₂ type, a metal atom takes 2 acnac in exchange for the surface's halide", "what_changes": "the compound", "here": "MgCl₂"}, {"series": "On MgCl₂(10-14), one Mg atom takes 2 of an anionic ligand in exchange for the surface's halide", "what_changes": "the ligand", "here": "acnac"}, {"series": "On MgCl₂(10-14), one Mg atom takes one acnac after another", "what_changes": "their number", "here": 2}, {"series": "On chlorides, heavier halides and chlorinated surfaces, a metal atom takes as many acnac as its valence", "what_changes": "the surface", "here": "MgCl₂(10-14)"}], "method": {"slab": "The slab was cut from the crystal, at r²SCAN+rVV10's lattice, as a stoichiometric and nonpolar one whose ending the learned potential PET-MAD chose. Both its sides were relaxed in r²SCAN+rVV10 before its lowest atoms were held. For this record DFT relaxed all but the 18 held atoms of the slab's 72 (Mg₂₄Cl₄₈), in a periodic cell of 13.03 by 13.03 Å at 113° (1.56 nm²) that is 27.5 Å high.", "dft": "Plane-wave PAW DFT in our DFT code, with a cutoff of 570 eV (around which the plane waves fade out), the Γ point alone, Gaussian smearing of 0.02 eV and a dipole correction. Each gas is one molecule in a box, at the same cutoff. Structures were converged on r²SCAN+rVV10's own forces, to 0.03 eV/Å unless a doubt says otherwise, by our optimiser, in which a learned potential only chooses the next point. Each energy is then a single point with a search for lower electronic states, magnetic ones included. The values in HSE06-D3(BJ), rev-vdW-DF2, RPBE and ωB97M-V are such single points on r²SCAN+rVV10's structures, and not those methods' own minima or saddles. RPBE has no dispersion term, so can put a state that dispersion binds, as it does a large adsorbed molecule, far too high.", "search": "Each changed surface was searched with the potential PET-MAD-S 1.6, learned from r²SCAN without spin, with D3(BJ) added, in 144 to 480 relaxations from random starts, short hot dynamics, ligands placed anew and hops of anions. Only forms in which every ligand is whole and bonded to the reacting atom, and no other metal atom has moved by over 1.6 Å, were counted. Those counts include a deeper search, from new starts and with more moves of anions, for the surface with 2 acnac on its Mg atom and 2 Cl fewer and the surface without its Mg atom and 2 Cl. The vacancy was also searched without the limit on moves, which gained 0.1 eV at most. Molecules' shapes and spins were searched with the learned potential OrbMol-v2. DFT relaxed the lowest one or few of each, and its own lowest is given. A lower form may exist.", "crystal": "The bulk crystal is MgCl₂ in the space group R-3m, relaxed in r²SCAN+rVV10, with a 7×7×7 mesh of k-points."}, "known_errors": ["This sort missed our check against the temperatures at which chlorosilanes and TiCl₄ begin to etch fluoride powders, which tests only an order. Over 17 cases, the energy of an atom's whole removal from one flat face in r²SCAN+rVV10 put 28 of 38 like pairs (74%) in the measured order, where the mark was 75% and chance gives 50%. Those cases rest on seven slabs, and no other ligand or sort of surface was tested.", "A search with twice the effort and another seed led DFT to a form of one of the changed surfaces over 0.1 eV lower in 11 of 46 repeated cases (by up to 1.33 eV). Those repeats were made without any deeper search. On halides, slabs with 1.5 to 2.1 times the atoms changed 12 cases' energies by 0.076 eV on average (2.1% of their mean size), and by at most 0.22. VASP, on the same structures and where it found the same total moments, changed 26 cases' energies by 0.035 eV on average (1.3% of their mean size), and by at most 0.18. A finer k-mesh changed 24 cases' energies by 0.007 eV on average (0.2% of their mean size), and by at most 0.08.", "With two or more ligands on the atom, one search alone can miss a far lower form. ", "Molecules and crystals passed our check of the changes between like cases, against measured or tabulated enthalpies, which include the vibrations that these energies lack. r²SCAN+rVV10's mean errors, with their shares of the enthalpies' mean size, were 0.17 eV (5%) for 19 sublimations of halides, 0.10 eV (9%) for 13 gaseous dimers and adducts, 0.31 eV (33%) for 9 gas reactions that each exchange two to four F for Cl (half of it from InF₃ alone) and 0.33 eV (35%) for 4 reactions that form gaseous acetylacetonates. In the first two groups its values mostly lie above the enthalpies. On r²SCAN+rVV10's structures the four shares were 4, 8, 50 and 52% in HSE06-D3(BJ); 11, 10, 39 and 46% in rev-vdW-DF2; 43, 42, 41 and 53% in RPBE; 4, 5, 35 and 24% in ωB97M-V.", "Energies are electronic ones, extrapolated to no smearing, with no zero-point, thermal or entropy terms and no spin–orbit coupling. They hold for this slab and coverage, and the slab's size wasn't varied for this case.", "These are differences between minima. No barrier was calculated, nor any decomposition of the ligands, and each gas is the one written molecule, though some would condense or form larger ones."], "values": [{"quantity": "energy to take up the last ligand from its acid", "definition": "[the surface with 1 acnac on its Mg atom and 1 Cl fewer] + Hacnac → [the surface with 2 acnac on its Mg atom and 2 Cl fewer] + HCl", "eV": {"r²SCAN+rVV10": 0.18, "HSE06-D3(BJ)": 0.24, "rev-vdW-DF2": 0.21, "RPBE": 1.01, "ωB97M-V": 0.07}, "agreement": "The 4 methods with dispersion agree on the sign, and span 0.17 eV, or 94% of r²SCAN+rVV10's value. RPBE, without dispersion, has the same sign as r²SCAN+rVV10."}, {"quantity": "energy for the atom to leave with its ligands", "definition": "[the surface with 2 acnac on its Mg atom and 2 Cl fewer] → [the surface without its Mg atom and 2 Cl] + Mg(acnac)₂", "eV": {"r²SCAN+rVV10": 2.57, "HSE06-D3(BJ)": 2.64, "rev-vdW-DF2": 2.28, "RPBE": 0.17, "ωB97M-V": 2.8}, "agreement": "The 4 methods with dispersion agree on the sign, and span 0.52 eV, or 20% of r²SCAN+rVV10's value. RPBE, without dispersion, has the same sign as r²SCAN+rVV10."}, {"quantity": "energy for the atom to leave as its plain halide", "definition": "[the starting surface] → [the surface without its Mg atom and 2 Cl] + MgCl₂", "eV": {"r²SCAN+rVV10": 3.39, "HSE06-D3(BJ)": 3.48, "rev-vdW-DF2": 3.07, "RPBE": 1.98, "ωB97M-V": 3.39}, "agreement": "The 4 methods with dispersion agree on the sign, and span 0.41 eV, or 12% of r²SCAN+rVV10's value. RPBE, without dispersion, has the same sign as r²SCAN+rVV10."}, {"quantity": "energy of the whole removal from this site", "definition": "[the starting surface] + 2 Hacnac → [the surface without its Mg atom and 2 Cl] + Mg(acnac)₂ + 2 HCl", "eV": {"r²SCAN+rVV10": 2.84, "HSE06-D3(BJ)": 2.99, "rev-vdW-DF2": 2.6, "RPBE": 1.74, "ωB97M-V": 2.85}, "agreement": "The 4 methods with dispersion agree on the sign, and span 0.39 eV, or 14% of r²SCAN+rVV10's value. RPBE, without dispersion, has the same sign as r²SCAN+rVV10."}, {"quantity": "energy of the whole removal from the bulk crystal", "definition": "[one Mg atom's share of the bulk crystal] + 2 Hacnac → Mg(acnac)₂ + 2 HCl", "eV": {"r²SCAN+rVV10": 2.16, "HSE06-D3(BJ)": 2.3, "rev-vdW-DF2": 1.94, "RPBE": 1.28, "ωB97M-V": 2.16}, "agreement": "The 4 methods with dispersion agree on the sign, and span 0.36 eV, or 17% of r²SCAN+rVV10's value. RPBE, without dispersion, has the same sign as r²SCAN+rVV10."}], "states": {"about": "All of these are r²SCAN+rVV10's, unless a key names another method. An atom's number is its place in the cell, and a bonded neighbour is any atom within about 1.3 times the sum of the covalent radii. A slab's gap and edges are those of the whole thin slab at its k-points, surface states and underside included, so they aren't the material's own. Where a molecule has no bound empty level, its LUMO is a state of its box. The dipole is the whole cell's, and is positive where its positive end is on top. Numbers differ from state to state. Positions are those of the reacting atom, its ligands and their bonded neighbours, or of the atoms around a vacancy, with the vacuum along +z.", "each": [{"state": "the starting surface", "formula": "Mg₂₄Cl₄₈", "bonded_neighbours_Å": {"Mg24": "Cl66 2.39, Cl61 2.39, Cl48 2.44, Cl58 2.56, Cl59 2.56"}, "bonds_that_tie_it_to_the_surface_Å": {"Mg24": [2.39, 2.39, 2.44, 2.56, 2.56]}, "bader_charges_e": {"Mg24": 1.74}, "gap_eV": {"r²SCAN+rVV10": 6.11, "HSE06-D3(BJ)": 6.69}, "band_edges_from_the_vacuum_eV": {"r²SCAN+rVV10": {"highest_filled": -7.84, "lowest_empty": -1.73}, "HSE06-D3(BJ)": {"highest_filled": -8.43, "lowest_empty": -1.74}}, "dipole_e_Å": 0.01, "positions_Å": "Mg24 9.83 1.74 13.87; Cl48 9.98 1.96 11.45; Cl58 9.31 4.24 13.98; Cl59 12.34 2.24 13.98; Cl61 10.53 -0.49 14.39; Cl66 7.51 1.51 14.39"}, {"state": "the surface with 1 acnac on its Mg atom and 1 Cl fewer", "formula": "Mg₂₄C₅H₈NOCl₄₇", "other_starts_relaxed_by_dft_lie_higher_by_eV": [0.0, 0.09, 0.09], "bonded_neighbours_Å": {"Mg24": "O72 2.03, Cl61 2.42, Cl48 2.44, Cl58 2.49, Cl59 2.61"}, "bonds_that_tie_it_to_the_surface_Å": {"Mg24": [2.42, 2.44, 2.49, 2.61]}, "ligands'_bonds_to_metal_atoms_Å": ["acnac: O72–Mg23 2.10, O72–Mg24 2.03, N78–Mg23 2.05"], "rise_from_its_starting_place_Å": 0.1, "bader_charges_e": {"Mg24": 1.75, "O72": -1.4, "N78": -1.35, "sum over the ligands": -0.87}, "gap_eV": {"r²SCAN+rVV10": 3.81, "HSE06-D3(BJ)": 4.65}, "dipole_e_Å": 0.67}, {"state": "the surface with 2 acnac on its Mg atom and 2 Cl fewer", "formula": "Mg₂₄C₁₀H₁₆N₂O₂Cl₄₆", "other_starts_relaxed_by_dft_lie_higher_by_eV": [0.02, 0.07, 0.12], "bonded_neighbours_Å": {"Mg24": "N77 2.06, O86 2.10, O71 2.17, Cl59 2.57, Cl58 2.57, Cl48 2.59"}, "bonds_that_tie_it_to_the_surface_Å": {"Mg24": [2.57, 2.57, 2.59]}, "ligands'_bonds_to_metal_atoms_Å": ["acnac: O71–Mg15 2.03, O71–Mg24 2.17, N77–Mg24 2.06", "acnac: O86–Mg23 2.05, O86–Mg24 2.10, N92–Mg23 2.07"], "rise_from_its_starting_place_Å": 0.55, "bader_charges_e": {"Mg24": 1.76, "O71": -1.39, "N77": -1.34, "O86": -1.38, "N92": -1.34, "sum over the ligands": -1.75}, "gap_eV": {"r²SCAN+rVV10": 3.53, "HSE06-D3(BJ)": 4.35}, "band_edges_from_the_vacuum_eV": {"r²SCAN+rVV10": {"highest_filled": -5.12, "lowest_empty": -1.59}, "HSE06-D3(BJ)": {"highest_filled": -5.55, "lowest_empty": -1.2}}, "dipole_e_Å": 1.09, "positions_Å": "Mg15 12.88 0.01 13.98; Mg23 7.15 3.92 14.32; Mg24 10.21 2.18 14.42; Cl48 10.07 2.02 11.84; Cl58 9.57 4.64 14.02; Cl59 12.71 2.50 13.96; O71 11.08 0.25 14.90; C72 10.71 -0.36 16.02; C73 10.69 -1.85 16.01; C74 10.36 0.31 17.17; C75 10.30 1.72 17.39; C76 10.10 2.15 18.82; N77 10.40 2.59 16.43; H78 9.94 -2.23 16.71; H79 10.46 -2.22 15.01; H80 11.66 -2.27 16.29; H81 10.10 -0.32 18.01; H82 9.27 1.61 19.27; H83 10.99 1.92 19.41; H84 9.91 3.22 18.89; H85 10.31 3.54 16.77; O86 8.11 2.13 14.57; C87 7.60 1.28 15.44; C88 7.72 -0.14 15.03; C89 7.01 1.66 16.62; C90 6.87 2.99 17.11; C91 6.38 3.13 18.53; N92 7.13 4.04 16.39; H93 7.07 -0.28 14.17; H94 8.72 -0.37 14.68; H95 7.42 -0.84 15.81; H96 6.65 0.86 17.26; H97 5.32 2.86 18.55; H98 6.89 2.44 19.20; H99 6.49 4.15 18.89; H100 6.99 4.91 16.91"}, {"state": "Hacnac", "formula": "C₅H₉NO", "bonded_neighbours_Å": {"H1": "N8 1.02"}, "bader_charges_e": {"H1": 0.51, "O2": -1.21, "N8": -1.28}}, {"state": "HCl", "formula": "HCl", "bonded_neighbours_Å": {"H1": "Cl2 1.28"}, "bader_charges_e": {"H1": 0.29, "Cl2": -0.29}}, {"state": "the surface without its Mg atom and 2 Cl", "formula": "Mg₂₃Cl₄₆", "bonded_neighbours_Å": {"Cl46": "Mg20 2.39, Mg17 2.39", "Cl63": "Mg23 2.30, Mg17 2.50", "Cl57": "Mg15 2.29, Mg20 2.50", "Mg17": "Cl46 2.39, Cl63 2.50, Cl49 2.51, Cl56 2.58, Cl44 2.59, Cl32 2.61", "Mg23": "Cl63 2.30, Cl62 2.34, Cl56 2.39, Cl54 2.40", "Mg15": "Cl57 2.29, Cl59 2.34, Cl47 2.39, Cl58 2.40", "Cl56": "Mg23 2.39, Mg14 2.50, Mg17 2.58", "Mg14": "Cl44 2.46, Cl31 2.47, Cl40 2.47, Cl56 2.50, Cl41 2.53, Cl54 2.54"}, "gap_eV": {"r²SCAN+rVV10": 5.61, "HSE06-D3(BJ)": 6.21}, "dipole_e_Å": 0.23, "positions_Å": "Mg14 6.40 6.47 11.41; Mg15 13.34 -0.01 13.90; Mg17 9.42 4.27 11.63; Mg23 6.79 4.21 13.86; Cl46 9.98 1.95 11.47; Cl56 6.86 4.01 11.48; Cl57 12.39 2.07 14.11; Cl63 9.07 4.16 14.10"}, {"state": "Mg(acnac)₂", "formula": "MgC₁₀H₁₆N₂O₂", "bonded_neighbours_Å": {"Mg1": "O2 1.93, O17 1.93, N8 2.04, N23 2.04"}, "bader_charges_e": {"Mg1": 1.75, "O2": -1.34, "N8": -1.36, "O17": -1.33, "N23": -1.36}, "homo_lumo_gap_eV": {"r²SCAN+rVV10": 3.62, "HSE06-D3(BJ)": 4.39}, "positions_Å": "Mg1 8.78 10.48 11.16; O2 9.87 10.31 12.75; C3 9.91 11.09 13.76; C4 10.89 10.70 14.84; C5 9.13 12.23 13.93; C6 8.17 12.73 13.02; C7 7.46 13.99 13.44; N8 7.88 12.17 11.87; H9 10.67 9.69 15.18; H10 10.89 11.38 15.68; H11 11.90 10.67 14.40; H12 9.27 12.80 14.84; H13 8.18 14.79 13.64; H14 6.77 14.34 12.68; H15 6.91 13.82 14.37; H16 7.17 12.70 11.38; O17 9.58 10.56 9.41; C18 9.36 9.80 8.40; C19 10.16 10.11 7.17; C20 8.46 8.74 8.39; C21 7.65 8.31 9.46; C22 6.78 7.10 9.20; N23 7.62 8.88 10.64; H24 11.22 10.05 7.41; H25 9.94 9.44 6.34; H26 9.96 11.14 6.87; H27 8.38 8.17 7.46; H28 7.41 6.22 9.08; H29 6.08 6.93 10.01; H30 6.22 7.22 8.27; H31 6.97 8.41 11.26"}, {"state": "MgCl₂", "formula": "MgCl₂", "bonded_neighbours_Å": {"Mg1": "Cl3 2.17, Cl2 2.17"}, "bader_charges_e": {"Mg1": 1.7, "Cl3": -0.85}}]}, "run_times": ["r²SCAN+rVV10 relaxation in our DFT code, with the learned potential PET-MAD choosing the steps, 11 runs (69 to 100 atoms): 32 to 133 s each on 16 vCPUs (AMD EPYC, Intel Xeon).", "r²SCAN+rVV10 single point in our DFT code, with a search for lower electronic states, 11 runs (69 to 100 atoms): 41 to 148 s each on 16 vCPUs (AMD EPYC, AMD EPYC 9755, Intel Xeon).", "search for low forms with the learned potential PET-MAD and D3(BJ), 7 runs (69 to 100 atoms): 631 to 2,806 s each on 16 vCPUs (AMD EPYC, Intel Xeon).", "search for low forms with the learned potential PET-MAD and D3(BJ) (72 atoms): 711 s on 32 vCPUs (AMD EPYC).", "rev-vdW-DF2 single point in our DFT code, with a search for lower electronic states, 5 runs (69 to 100 atoms): 30 to 106 s each on 16 vCPUs (AMD EPYC, Intel Xeon).", "RPBE single point in our DFT code, with a search for lower electronic states, 5 runs (69 to 100 atoms): 20 to 62 s each on 16 vCPUs (AMD EPYC, AMD EPYC 9755).", "HSE06-D3(BJ) single point in our DFT code, with a search for lower electronic states, 3 runs (69 to 72 atoms): 12 to 16 s each on one H200.", "ωB97M-V single point in our DFT code, with a search for lower electronic states, 3 runs (69 to 72 atoms): 26 to 29 s each on one H200.", "HSE06-D3(BJ) single point in our DFT code, with a search for lower electronic states, 2 runs (86 to 100 atoms): 15 to 20 s each on one H100.", "ωB97M-V single point in our DFT code, with a search for lower electronic states, 2 runs (86 to 100 atoms): 32 to 35 s each on one H100.", "search for a molecule's low forms with the learned potential OrbMol-v2, 4 runs (2 to 31 atoms): 8 to 220 s each on 8 vCPUs (AMD EPYC, Intel Xeon).", "r²SCAN+rVV10 relaxation of a molecule in our DFT code, with the learned potential OrbMol-v2 choosing the steps, 4 runs (2 to 31 atoms): 13 to 77 s each on 16 vCPUs (AMD EPYC, Intel Xeon).", "r²SCAN+rVV10 single point of a molecule in our DFT code, with a search for lower electronic states, 3 runs (2 to 16 atoms): 36 to 53 s each on 8 vCPUs (AMD EPYC).", "rev-vdW-DF2 single point of a molecule in our DFT code, with a search for lower electronic states, 3 runs (2 to 16 atoms): 21 to 33 s each on 8 vCPUs (AMD EPYC).", "RPBE single point of a molecule in our DFT code, with a search for lower electronic states, 3 runs (2 to 16 atoms): 9 to 18 s each on 8 vCPUs (AMD EPYC).", "HSE06-D3(BJ) single point of a molecule in our DFT code, with a search for lower electronic states (16 atoms): 19 s on one H200.", "ωB97M-V single point of a molecule in our DFT code, with a search for lower electronic states (16 atoms): 20 s on one H200.", "HSE06-D3(BJ) single point of a molecule in our DFT code, with a search for lower electronic states, 2 runs (2 to 3 atoms): 17 to 25 s each on 8 vCPUs (AMD EPYC).", "ωB97M-V single point of a molecule in our DFT code, with a search for lower electronic states, 2 runs (2 to 3 atoms): 52 to 60 s each on 8 vCPUs (AMD EPYC).", "r²SCAN+rVV10 single point of a molecule in our DFT code, with a search for lower electronic states (31 atoms): 84 s on 16 vCPUs (AMD EPYC).", "rev-vdW-DF2 single point of a molecule in our DFT code, with a search for lower electronic states (31 atoms): 44 s on 16 vCPUs (AMD EPYC).", "RPBE single point of a molecule in our DFT code, with a search for lower electronic states (31 atoms): 24 s on 16 vCPUs (AMD EPYC).", "HSE06-D3(BJ) single point of a molecule in our DFT code, with a search for lower electronic states (31 atoms): 96 s on 16 vCPUs (AMD EPYC).", "a run of our DFT code that needed more memory (31 atoms): 251 s on 16 vCPUs (Intel Xeon).", "ωB97M-V single point of a molecule in our DFT code, with a search for lower electronic states (31 atoms): 93 s on 32 vCPUs (AMD EPYC).", "r²SCAN+rVV10 single point of the bulk crystal in our DFT code, with a search for lower electronic states (3 atoms): 4 s on 16 vCPUs (AMD EPYC).", "rev-vdW-DF2 single point of the bulk crystal in our DFT code, with a search for lower electronic states (3 atoms): 4 s on 16 vCPUs (AMD EPYC).", "RPBE single point of the bulk crystal in our DFT code, with a search for lower electronic states (3 atoms): 4 s on 16 vCPUs (AMD EPYC).", "HSE06-D3(BJ) single point of the bulk crystal in our DFT code, with a search for lower electronic states (3 atoms): 69 s on 16 vCPUs (AMD EPYC).", "ωB97M-V single point of the bulk crystal in our DFT code, with a search for lower electronic states (3 atoms): 16 s on one H200."]}